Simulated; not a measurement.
{"formula": "Sr2AgAu6Al", "space_group": "C2/m", "property": "Bader charges", "method": {"name": "r²SCAN, with Bader's analysis of the density", "program": "our DFT code", "known_error": "In our tests on over 100 crystals, our DFT code's and VASP's mean charges of an element differed by 0.01 e in the median, and by about 0.3 e at most, in perchlorates, where our DFT code's match a calculation with all the electrons."}, "notes": ["Sites are numbered by element in the order of the structure's list, and are given only where an element's atoms differ by 0.05 e or more.", "A Bader charge is not an oxidation state: in a salt it's usually smaller, and in an alloy it also counts how the atoms share the space.", "Our own script averages the atoms' charges, and gives any maximum of the density on a bond between two like atoms of a non-metal or metalloid to those atoms.", "Electrons between the atoms, as in an electride, count as an atom's unless the density has a maximum there.", "The values leave out spin–orbit coupling."], "structure": {"cell": {"a": 12.58, "b": 5.514, "c": 9.058, "beta": 131.25}, "sites": [["Sr", "4i", 0.2659, 0, 0.8152], ["Ag", "2a", 0, 0, 0], ["Au", "4i", 0.2505, 0, 0.387], ["Au", "8j", 0.0051, 0.248, 0.2699], ["Al", "2d", 0, 0.5, 0.5]], "relaxed_in": "r²SCAN", "starting_structure": "a calculated one from the Alexandria database"}, "values": {"mean_charges_e": {"Sr": 1.5, "Ag": -0.06, "Au": -0.81, "Al": 1.93}, "charges_of_unlike_sites_e": {"Au1": -0.76, "Au2": -0.84}, "mean_basin_volumes_Å3": {"Sr": 20.3, "Ag": 21.5, "Au": 27.8, "Al": 7.3}}, "ground_state": {"method": "r²SCAN", "program": "our DFT code", "energy_above_hull_meV_per_atom": 80, "magnetic_order": "none"}, "run_times": {"this_property": ["Our DFT code, r²SCAN single point with Bader charges (10 atoms, 384 k-points): 16 s on 16 vCPUs (AMD EPYC)."]}}